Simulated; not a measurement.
{"formula": "La2RhZn", "space_group": "P2_1/m", "property": "orbital make-up of the electronic states", "method": {"name": "r²SCAN, with Löwdin's projections of the states", "program": "our DFT code", "known_error": "In our tests on 61 crystals, our DFT code and VASP agreed within 0.05 eV on a centre and 1 point on a share nine times in ten, but another choice of orbitals often changes a share by 10 to 60% of itself, and typically moves a centre by 0.1 eV, or by 0.3 for an early metal's d and 0.7 for a metal's p."}, "notes": ["Our DFT code projects the states on free atoms' orbitals, made orthogonal by Löwdin's method, and our own script averages over energy, so counts and shares are approximate.", "A shell's centre is the mean energy of the middle 80% of its filled states, over all its element's atoms, and its marks are the means around their 10% and 90% points. Its count includes its share of the bonds, so a formally empty shell has one too.", "In our tests against measurement (in arXiv:1505.05245 and arXiv:2007.11150), r²SCAN put the d states of Zn and Cd 1.6 to 3.2 eV too high.", "Energies are from the Fermi level, and states are counted down to −12 eV, or −17 for La 5d and Zn 3d. A shell may have gaps between its marks, so its centre is a mean and needn't be a level. Weight in a distant band can pull a mark far out, and the centre too.", "Densities of states are of both spins, and are converged to about 5%, except beside narrow peaks and in dips. Those at the Fermi level are averaged over about 0.1 eV, so beside a steep edge they take in its tail.", "The rest of the states lies in shells that aren't named, such as most elements' outer s, or in no orbital, as between the atoms. Most metals' empty p shells aren't projected on, so their neighbours' counts and shares take in part of that weight.", "The d shell of La is wide enough to take in part of the neighbours' states, so its weight in the filled states and at the Fermi level can be too high.", "The f shell of La is empty in the free atom, so its count is mixed in from other states, and its weight in the filled states and at the Fermi level depends much on the projection."], "values": {"filled_shells": {"La 5d": {"electrons_per_atom": 2.3, "centre_eV": -1.76, "lower_mark_eV": -4.1, "upper_mark_eV": -0.2}, "La 4f": {"electrons_per_atom": 0.2, "centre_eV": -1.67, "lower_mark_eV": -3.3, "upper_mark_eV": -0.2}, "Rh 4d": {"electrons_per_atom": 8.4, "centre_eV": -2.47, "lower_mark_eV": -3.2, "upper_mark_eV": -1.8}, "Zn 3d": {"electrons_per_atom": 9.9, "centre_eV": -7.28, "lower_mark_eV": -7.3, "upper_mark_eV": -7.2}}, "states_at_the_fermi_level_per_eV_per_atom": 0.7, "mean_states_per_eV_per_atom_in_ranges_from_the_fermi_level": {"−1.5 to 0 eV": 0.56, "−0.3 to 0 eV": 0.84, "0 to 0.3 eV": 0.69, "0 to 1.5 eV": 1.07}, "shares_at_the_fermi_level_percent": {"La 5d": 60, "Rh 4d": 7, "La 4f": 6, "the rest": 27}, "states_at_the_fermi_level_per_eV_per_atom_of_its_element": {"La 5d": 0.84, "La 4f": 0.083, "Rh 4d": 0.2, "Zn 3d": 0.008}}, "structure": {"cell": {"a": 6.305, "b": 4.054, "c": 8.652, "beta": 110.69}, "sites": [["La", "2e", 0.219, 0.25, 0.4108], ["La", "2e", 0.228, 0.25, 0.9522], ["Rh", "2e", 0.6883, 0.25, 0.7904], ["Zn", "2e", 0.6343, 0.25, 0.2857]], "relaxed_in": "r²SCAN", "starting_structure": "a calculated one from the Alexandria database"}, "ground_state": {"method": "r²SCAN", "program": "our DFT code", "energy_above_hull_meV_per_atom": 21, "magnetic_order": "none"}, "notes_on_the_results": {"notes": ["Within 1.5 eV of the Fermi level the density of states, per eV and atom and averaged over about 0.1 eV, is highest (1.36) at +0.95 eV. Within 1.5 eV of the Fermi level it is lowest (0.15) at −1.20 eV."]}, "run_times": {"this_property": ["Our DFT code, r²SCAN single point with density of states (8 atoms, 270 k-points, 1,408-point k-mesh for the density of states): 37 s on 16 vCPUs (AMD EPYC)."]}}